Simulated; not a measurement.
{"formula": "CeRh3", "space_group": "Pm-3m", "property": "relaxed structure and ground state", "method": {"name": "optB86b-vdW", "program": "VASP 6.6.1", "in_general": "The crystal is relaxed with density functional theory in VASP, a plane-wave PAW code, using optB86b-vdW, a nonlocal van der Waals functional, with spin. DFT starts from a learned potential's guess (PET-MAD or PET-OMat) where that lies near the starting structure, and from the starting structure too where the guess goes far. A few collinear magnetic orders are tried wherever a moment survives, and the relaxation keeps the starting symmetry unless such an order lowers it. All this is at 0 K, for perfectly ordered crystals, without zero-point energy, spin–orbit coupling or a Hubbard U. VASP gives the energies, forces and stresses, and our own optimiser moves the atoms and the cell, with the stress corrected for the finite cutoff."}, "notes": ["Ce's 4f electrons are in the valence. Functionals often place such levels poorly, and we haven't tested optB86b-vdW on them."], "values": {"volume_Å3_per_atom": 16.38, "density_g_per_cm3": 11.38, "formation_energy_eV_per_atom": -0.614, "band_gap_eV": 0.0, "magnetic_order": "none"}, "structure": {"cell": {"a": 4.031}, "sites": [["Ce", "1a", 0, 0, 0], ["Rh", "3c", 0, 0.5, 0.5]], "relaxed_in": "optB86b-vdW", "starting_structure": "a measured one from the Crystallography Open Database", "before_relaxation": {"space_group": "Pm-3m", "cell": {"a": 4.023}, "sites": [["Ce", "1a", 0, 0, 0], ["Rh", "3c", 0, 0.5, 0.5]]}}, "measured": ["Measured at an unlisted temperature: a = 4.023 Å (Harris et al., Journal of the Less-Common Metals 29, 299, 1972; COD 1524497). The relaxed volume is 0.6% larger."], "notes_on_the_results": {"notes": ["Relaxed CeRh₃: space group Pm-3m, 4 atoms in the primitive cell, 16.38 Å³ per atom, 11.38 g/cm³", "Neighbours: Ce has 12 Rh at 2.85 Å [cuboctahedron]. Rh has 4 Ce at 2.85 Å and 8 Rh at 2.85 Å [cuboctahedron].", "Formation energy: −0.614 eV per atom, from fcc Ce (space group Fm-3m) and fcc Rh (space group Fm-3m).", "Magnetism: no moments. No lower state came from starting with parallel spins.", "Band gap (optB86b-vdW): none, so it is a metal. The density of states at the Fermi level, averaged over about 0.1 eV, is 0.86 per eV per atom."]}, "run_times": {"this_calculation": ["VASP, optB86b-vdW single point, 3 runs (4 atoms, light settings): from 32 s (500 k-points) to 61 s (500 k-points, spin-polarised) on 16 vCPUs, summing to 2.1 min.", "The learned potential PET-OMat, finite-difference Hessian to precondition DFT's relaxation, 2 runs (4 atoms): 9 s each on 4 vCPUs (AMD EPYC).", "VASP, optB86b-vdW relaxation, 2 runs (4 atoms, 3 steps): 2.0 min (500 k-points) and 3.5 min (13×13×13 k-mesh) on 16 vCPUs.", "VASP, optB86b-vdW single point with band energies (4 atoms, 686 k-points, bands at 78 k-points): 71 s on 16 vCPUs (AMD EPYC).", "Together these used 2.4 vCPU-hours."]}}